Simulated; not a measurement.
{"formula": "KNa2AlP2", "space_group": "Ibam", "property": "orbital make-up of the electronic states", "method": {"name": "r²SCAN+rVV10, with Löwdin's projections of the states", "program": "our DFT code", "known_error": "In our tests on 61 crystals, our DFT code and VASP agreed within 0.05 eV on a centre and 1 point on a share nine times in ten, but another choice of orbitals often changes a share by 10 to 60% of itself, and typically moves a centre by 0.1 eV, or by 0.3 for an early metal's d and 0.7 for a metal's p."}, "notes": ["Our DFT code projects the states on free atoms' orbitals, made orthogonal by Löwdin's method, and our own script averages over energy, so counts and shares are approximate.", "A shell's centre is the mean energy of the middle 80% of its filled states, over all its element's atoms, and its marks are the means around their 10% and 90% points. Its count includes its share of the bonds, so a formally empty shell has one too.", "Energies are from the valence-band top, and states are counted down to −17 eV. A shell may have gaps between its marks, so its centre is a mean and needn't be a level. Weight in a distant band can pull a mark far out, and the centre too.", "The shares of the highest filled and the lowest empty state are means over any states that are degenerate with them. Those within 0.3 eV can differ, since a flatter band nearby can outweigh that state.", "The remaining notes are on the crystal's structure and ground state.", "The gap in r²SCAN+rVV10 is typically 20 to 30% too narrow, by our tests."], "caution": "Some of these results are doubtful; see the notes after them.", "structure": {"cell": {"a": 7.714, "b": 12.462, "c": 6.183}, "sites": [["K", "4a", 0, 0, 0.25], ["Na", "8j", 0.1567, 0.3016, 0], ["Al", "4b", 0.5, 0, 0.25], ["P", "8j", 0.1742, 0.6026, 0]], "relaxed_in": "r²SCAN+rVV10", "starting_structure": "a calculated one from the Open Quantum Materials Database"}, "values": {"filled_shells": {"K 3p": {"electrons_per_atom": 6.0, "centre_eV": -14.72, "lower_mark_eV": -15.2, "upper_mark_eV": -14.4}, "Al 3p": {"electrons_per_atom": 1.9, "centre_eV": null, "lower_mark_eV": null, "upper_mark_eV": -1.4}, "P 3p": {"electrons_per_atom": 4.4, "centre_eV": -1.6, "lower_mark_eV": -3.9, "upper_mark_eV": -0.4}}, "shares_within_0.3_eV_of_the_valence_band_top_percent": {"P 3p": 94, "Al 3p": 1, "the rest": 6}, "shares_within_0.3_eV_of_the_conduction_band_bottom_percent": {"P 3p": 6, "Al 3p": 6, "the rest": 88}, "shares_of_the_highest_filled_state_percent": {"P 3p": 96, "the rest": 4}, "shares_of_the_lowest_empty_state_percent": {"P 3p": 1, "the rest": 99}}, "ground_state": {"method": "r²SCAN+rVV10", "program": "our DFT code", "energy_above_hull_meV_per_atom": 67, "magnetic_order": "none"}, "notes_on_the_results": {"notes": ["Part of Al 3p lies far down, among the s bands, which pull its lower mark down to −9.7 eV, and can pull its centre too, which comes out at −4.80 eV, so neither is given as a value.", "The highest energy at which K 3p holds most of the states is −14.24 eV, and the next band begins 3.35 eV above that.", "The rest of the states lies in shells that aren't named, such as most elements' outer s, or in no orbital, as between the atoms. At the conduction-band bottom it is so large that the named shells are a poor description. Most metals' empty p shells aren't projected on, so their neighbours' counts and shares take in part of that weight."]}, "run_times": {"this_property": ["Our DFT code, r²SCAN+rVV10 single point with density of states (12 atoms, 5×5×5 k-mesh, 10×10×10 k-mesh for the density of states): 32 s on 16 vCPUs (Intel Xeon)."]}}